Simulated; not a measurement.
{"formula": "Co3PdSb12", "space_group": "R-3", "property": "Bader charges", "method": {"name": "r²SCAN, with Bader's analysis of the density", "program": "our DFT code", "known_error": "In our tests on over 100 crystals, our DFT code's and VASP's mean charges of an element differed by 0.01 e in the median, and by about 0.3 e at most, in perchlorates, where our DFT code's match a calculation with all the electrons."}, "notes": ["A Bader charge is not an oxidation state: in a salt it's usually smaller, and in an alloy it also counts how the atoms share the space.", "Our own script averages the atoms' charges, and gives any maximum of the density on a bond between two like atoms of a non-metal or metalloid to those atoms.", "Electrons between the atoms, as in an electride, count as an atom's unless the density has a maximum there.", "The values leave out spin–orbit coupling.", "The remaining notes are on the crystal's structure and ground state.", "r²SCAN puts the magnetic metals Cr, Fe and Co too low in energy beside many of their compounds, so one that has been made can seem unstable, most of all where that element is among its competing phases."], "caution": "The crystal's structure or ground state is in some doubt; see the notes after the results.", "values": {"mean_charges_e": {"Co": -0.22, "Pd": -0.55, "Sb": 0.1}, "mean_basin_volumes_Å3": {"Co": 13.8, "Pd": 19.9, "Sb": 26.8}}, "structure": {"cell": {"a": 12.997, "c": 7.905}, "sites": [["Co", "9d", 0.5, 0, 0.5], ["Pd", "3b", 0, 0, 0.5], ["Sb", "18f", 0.0067, 0.1783, 0.3246], ["Sb", "18f", 0.0577, 0.7832, 0.116]], "relaxed_in": "r²SCAN", "starting_structure": "a calculated one, made by putting other elements into a structure from the Materials Project or the Crystallography Open Database and relaxing it with the learned potential PET-OMat"}, "ground_state": {"method": "r²SCAN", "program": "our DFT code", "energy_above_hull_meV_per_atom": 15, "magnetic_order": "ferromagnetic"}, "notes_on_the_results": {"notes": ["The remaining notes are on the crystal's structure and ground state.", "DFT often gives a metal weak moments that the real one lacks, so this one's may not be real."]}, "run_times": {"this_property": ["Our DFT code, r²SCAN single point with Bader charges (16 atoms, 256 k-points, spin-polarised): 85 s on 16 vCPUs (AMD EPYC)."]}}